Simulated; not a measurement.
{"reaction": "Zn(iBu)Cl → ZnHCl + Me2C=CH2", "what": "β-Hydride elimination from iBu in chloro(isobutyl)zinc, in the gas", "ligands": {"iBu": "isobutyl"}, "about": "Each species is calculated as one uncharged molecule in vacuum, in its lowest form found, whatever its form in a real solid, liquid or vapour. Molecules are chosen to fill series, and some have never been made.", "series": ["β-Hydride elimination from X in ZnClX, in the gas", "β-Hydride elimination from iBu in Zn(iBu)Z, in the gas"], "method": {"program": "The DFT code, in Gaussian basis sets, with all electrons and scalar relativity (X2C).", "structures": "Shapes, conformers and spins were searched with the learned potential OrbMol-v2. The lowest few of each spin were then relaxed in PBE0-D3(BJ), which also gave the harmonic vibrations. That used x2c-TZVPPall on C and H, and the energies' basis on other atoms.", "energies": "Single points on those structures, each with a search for lower electronic states, in x2c-TZVPPall (quadruple zeta from K on) with added diffuse functions, and with no counterpoise correction. Open shells are unrestricted, and so is a singlet where that lowers it. Each species has the spin that is lowest in ωB97M-V, which is the main method. ωB97M(2) is a double hybrid.", "CCSD(T)": "On restricted Hartree–Fock orbitals, in x2c-TZVPPall, plus MP2's change on going to x2c-QZVPPall with added diffuse functions. Hf to Hg instead have cc-pwCVTZ-PP and cc-pwCVQZ-PP, with core potentials. The valence is correlated, with any shells just under it, and the rest is frozen. It isn't extrapolated to a complete basis.", "thermal_terms": "An ideal gas at 1 bar, of rigid rotors with PBE0-D3(BJ)'s unscaled harmonic vibrations. The entropy of modes under about 100 cm⁻¹ is damped by Grimme's formula. Only one conformer counts, so entropies and free energies of floppy molecules are rough. All the methods share these terms, and the spin–orbit shift.", "charges_and_bond_orders": "Intrinsic charges and spin populations come from the DFT code's own form of intrinsic atomic orbitals, and bond orders are Wiberg–Mayer indices in similar orbitals.", "spin_orbit_coupling": "Only degenerate radicals' first-order lowering is counted, from their PBE0 orbitals, or for a free atom from the DFT code's built-in PBE atom."}, "check_against_measurements": "This kind of step is unchecked, as the check had no such case. On 16 measured enthalpies of reductive elimination (of H2, CH4, SiH4 or a halogen, mostly from groups 13 and 14), ωB97M-V is off by a mean of 11 kJ/mol (3.7%), and passes the marks that were set beforehand.", "check_of_the_search": "Of 139 random reactions that were searched again, with 2.5 times the effort and other random starts, 0 of 263 species and 2 of 32 saddles came out over 4 kJ/mol lower. The largest fall in a barrier was 41 kJ/mol (13%). The reaction enthalpies moved by a mean of 0.1 kJ/mol (0.04%). That leaves out 1 whose repeat hadn't ended.", "products_less_reactants": {"enthalpy_at_298_K_kJ_per_mol": {"ωB97M-V": 91.3, "PBE0-D3(BJ)": 103.0, "r²SCAN-D4": 95.5, "ωB97M(2)": 98.8, "CCSD(T)": 106.8}, "agreement": "The 5 values agree on its sign. They span 15 kJ/mol, or 17% of ωB97M-V's.", "its_parts_kJ_per_mol": {"ωB97M-V electronic energy": 107.3, "spin–orbit shift": 0.0, "PBE0-D3(BJ) zero-point energy": -17.9, "heating to 298 K": 2.0}, "PBE0-D3(BJ)_entropy_at_298_K_J_per_mol_K": 151, "ωB97M-V_Gibbs_energy_at_1_bar_kJ_per_mol": {"298 K": 46, "500 K": 13, "700 K": -20}, "D3(BJ)_dispersion's_part_of_PBE0's_value_kJ_per_mol": 10.5}, "barrier": {"path": "One step, in the reactant's spin, in which a hydrogen moves from the ligand's β carbon to the centre, through a four-membered ring. No other mechanism was searched, and one may be faster.", "search": "It's the lowest found in 16 tries with the learned potential OrbMol-v2, refined in PBE0-D3(BJ). Only the potential's own saddle, which lies close by, was followed downhill to both sides.", "check_against_measurements": "This reaction counts as unchecked, as the check had too few cases like it. A check on 9 measured activation energies (of β-hydride elimination from alkyls of B, Al and Ga, and of the decay of SiH4, Si2H6 and GeH4) missed its marks, as only 5 gave a saddle in PBE0. With ωB97M-V added for such saddles, 9 of the same cases give one, and ωB97M-V is off by a mean of 10 kJ/mol (6.3%), and most on Si2H6, whose saddle lies under its products. Its changes between like molecules are 83% off, and too few are clear for a verdict.", "from_the_separate_reactants_to_the_saddle_without_tunnelling": {"enthalpy_at_298_K_kJ_per_mol": {"ωB97M-V": 195.7, "PBE0-D3(BJ)": 193.1, "r²SCAN-D4": 181.8, "ωB97M(2)": 197.8, "CCSD(T)": 195.3}, "agreement": "The 5 values agree on its sign. They span 16 kJ/mol, or 8% of ωB97M-V's.", "its_parts_kJ_per_mol": {"ωB97M-V electronic energy": 212.7, "spin–orbit shift": 0.0, "PBE0-D3(BJ) zero-point energy": -16.2, "heating to 298 K": -0.8}, "PBE0-D3(BJ)_entropy_at_298_K_J_per_mol_K": -9, "ωB97M-V_Gibbs_energy_at_1_bar_kJ_per_mol": {"298 K": 198, "500 K": 199, "700 K": 199}, "D3(BJ)_dispersion's_part_of_PBE0's_value_kJ_per_mol": -0.8}, "saddle_in_PBE0-D3(BJ)": {"imaginary_wavenumber_cm⁻¹": 795, "breaking": [{"bond": "C–H", "length_Å": 1.688, "order": 0.39}, {"bond": "Zn–C", "length_Å": 2.045, "order": 0.23}], "forming": [{"bond": "Zn–H", "length_Å": 1.666, "order": 0.15}], "moving_hydrogen's_intrinsic_charge_e": -0.41, "centre's_intrinsic_charge_e": 1.42, "atoms_Å": "Zn 0.000 0.000 0.000; C 2.650 -1.383 -1.018; C 2.091 -0.031 -0.683; C 2.490 1.076 -1.615; C 1.899 0.292 0.700; H 2.490 -1.644 -2.063; H 2.228 -2.165 -0.387; H 3.727 -1.343 -0.823; H 0.644 -0.323 -1.502; H 1.958 2.002 -1.397; H 3.558 1.261 -1.455; H 2.331 0.810 -2.659; H 2.044 1.323 1.002; H 2.159 -0.461 1.435; Cl -2.013 0.023 0.618"}}, "rates": {"method": "Transition-state theory for this one path, with no tunnelling or recrossing. It's capped where the step or its reverse would outrun the collisions of hard spheres 5 Å across. It's the forward rate alone, in the high-pressure limit, so a small molecule at a reactor's pressure can be far slower, and a surface far faster. The rates aren't checked against measurements, and an error of 10 kJ/mol changes one 8-fold at 300 °C. The methods share their entropies, whose error can be tenfold too, and isn't in the spread.", "200 °C": {"log10_of_the_rate_per_s": {"ωB97M-V": -9.0, "PBE0-D3(BJ)": -8.7, "r²SCAN-D4": -7.4, "ωB97M(2)": -9.2, "CCSD(T)": -8.9}, "spread_across_methods_in_powers_of_ten": 1.8, "in_ωB97M-V": {"set_by": "the saddle", "ΔH_kJ_per_mol": 196, "log10_of_the_prefactor_of_exp(−ΔH/RT)_per_s": 12.7}}, "300 °C": {"log10_of_the_rate_per_s": {"ωB97M-V": -5.1, "PBE0-D3(BJ)": -4.8, "r²SCAN-D4": -3.8, "ωB97M(2)": -5.3, "CCSD(T)": -5.0}, "spread_across_methods_in_powers_of_ten": 1.5, "in_ωB97M-V": {"set_by": "the saddle", "ΔH_kJ_per_mol": 196, "log10_of_the_prefactor_of_exp(−ΔH/RT)_per_s": 12.8}}, "400 °C": {"log10_of_the_rate_per_s": {"ωB97M-V": -2.3, "PBE0-D3(BJ)": -2.1, "r²SCAN-D4": -1.2, "ωB97M(2)": -2.5, "CCSD(T)": -2.3}, "spread_across_methods_in_powers_of_ten": 1.2, "in_ωB97M-V": {"set_by": "the saddle", "ΔH_kJ_per_mol": 196, "log10_of_the_prefactor_of_exp(−ΔH/RT)_per_s": 12.9}}}, "species": [{"species": "Zn(iBu)Cl", "name": "chloro(isobutyl)zinc", "formula": "C4H9ClZn", "spin": "singlet", "starts_relaxed": {"by the learned potential": 32, "by DFT, until clearly higher": 2}, "in_PBE0-D3(BJ)": {"bonds_to_the_centre": [{"ligand": "iBu", "count": 1, "distances_Å": {"Zn–C": 1.929}, "bond_order": 0.65, "relaxed_force_constant_N_per_m": 222, "ligand's_intrinsic_charge_e": -0.47}, {"ligand": "Cl", "count": 1, "distances_Å": {"Zn–Cl": 2.096}, "bond_order": 0.41, "relaxed_force_constant_N_per_m": 237, "ligand's_intrinsic_charge_e": -0.73}], "angles_degrees": {"C–Zn–Cl": [180]}, "centre's_charge_e": {"intrinsic": 1.2, "Bader": 0.91}, "dipole_moment_D": 3.1, "highest_filled_level_eV": -7.95, "orbital_gap_eV": 7.38, "zero_point_energy_kJ_per_mol": 321.4, "entropy_at_298_K_J_per_mol_K": 383, "strongest_harmonic_infrared_bands_[cm⁻¹,km/mol]": [[382, 26], [489, 32], [3021, 48], [3095, 97], [3121, 51]], "atoms_Å": "Zn 0.000 0.000 0.000; C -0.431 -3.262 -0.267; C -1.468 -2.444 0.487; C -1.140 -2.391 1.970; C -1.618 -1.046 -0.105; H 0.566 -2.818 -0.158; H -0.374 -4.284 0.113; H -0.657 -3.310 -1.334; H -2.434 -2.956 0.379; H -1.101 -3.391 2.408; H -1.881 -1.809 2.523; H -0.161 -1.926 2.135; H -1.908 -1.100 -1.159; H -2.407 -0.490 0.410; Cl 1.758 1.135 0.109"}}, {"species": "ZnHCl", "name": "chlorohydridozinc", "formula": "HClZn", "spin": "singlet", "starts_relaxed": {"by the learned potential": 8, "by DFT, until clearly higher": 3}, "in_PBE0-D3(BJ)": {"bonds_to_the_centre": [{"ligand": "H", "count": 1, "distances_Å": {"Zn–H": 1.502}, "bond_order": 0.66, "relaxed_force_constant_N_per_m": 242, "ligand's_intrinsic_charge_e": -0.43}, {"ligand": "Cl", "count": 1, "distances_Å": {"Zn–Cl": 2.084}, "bond_order": 0.4, "relaxed_force_constant_N_per_m": 253, "ligand's_intrinsic_charge_e": -0.72}], "angles_degrees": {"Cl–Zn–H": [180]}, "centre's_charge_e": {"intrinsic": 1.16, "Bader": 0.89}, "dipole_moment_D": 1.76, "highest_filled_level_eV": -8.93, "orbital_gap_eV": 8.27, "zero_point_energy_kJ_per_mol": 20.2, "entropy_at_298_K_J_per_mol_K": 244, "strongest_harmonic_infrared_bands_[cm⁻¹,km/mol]": [[431, 35], [457, 128], [2034, 70]], "atoms_Å": "Zn 0.000 0.000 0.000; H 1.409 -0.118 0.508; Cl -1.954 0.163 -0.706"}}, {"species": "Me2C=CH2", "name": "isobutene", "formula": "C4H8", "smiles": "C=C(C)C", "spin": "singlet"}], "run_times": ["search over shapes, conformers and spins, with the learned potential OrbMol-v2, 3 runs (3 to 15 atoms): 12 to 74 s each on 4 vCPUs (AMD EPYC, Intel Xeon).", "PBE0-D3(BJ) relaxations and vibrations, in the DFT code (15 atoms): 138 s on 8 vCPUs (AMD EPYC).", "single points in four functionals, with PBE0's charges and bond orders, in the DFT code, 2 runs (15 atoms): 93 to 115 s each on 8 vCPUs (AMD EPYC).", "PBE0-D3(BJ) relaxations and vibrations, in the DFT code, 2 runs (3 to 12 atoms): 16 to 54 s each on 4 vCPUs (AMD EPYC).", "single points in four functionals, with PBE0's charges and bond orders, in the DFT code, 2 runs (3 to 12 atoms): 26 to 53 s each on 4 vCPUs (AMD EPYC).", "CCSD(T) in a triple-zeta basis, and MP2 in a quadruple-zeta one, in the DFT code, 2 runs (15 atoms): 244 to 291 s each on 16 vCPUs (AMD EPYC).", "CCSD(T) in a triple-zeta basis, and MP2 in a quadruple-zeta one, in the DFT code (3 atoms): 8 s on 4 vCPUs (AMD EPYC).", "CCSD(T) in a triple-zeta basis, and MP2 in a quadruple-zeta one, in the DFT code (12 atoms): 16 s on 8 vCPUs (AMD EPYC).", "search for the saddle point, with the learned potential OrbMol-v2 (15 atoms): 258 s on 4 vCPUs (AMD EPYC).", "PBE0-D3(BJ) saddle search and vibrations, in the DFT code (15 atoms): 87 s on 8 vCPUs (AMD EPYC)."]}